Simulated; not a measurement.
{"formula": "Sr", "space_group": "Fm-3m", "property": "sound speeds, the Debye temperature, and rough estimates of the thermal conductivity", "method": {"name": "Christoffel's equation for sound, starting from the crystal as relaxed in OFR2", "program": "VASP 6.6.1", "run_in": "OFR2", "by_quantity": ["Debye temperature, longitudinal speed of sound, transverse speed of sound: OFR2, from the elastic constants"], "in_general": "The elastic constants, from strained cells in the ground state's own method, give the speeds and the Debye temperature. Cahill's model gives the conductivity of a glass, and Slack's formula a rough one for the crystal, with no scattering calculated and the anharmonicity guessed from Poisson's ratio. In our test on 51 measured crystals, with r²SCAN's elastic constants, Slack's was typically off by a factor of 2.6, either way. The ground state's own program gives the stresses. Our own scripts fit the elastic constants to them, and apply the published formulas."}, "structure": {"cell": {"a": 6.01}, "sites": [["Sr", "4a", 0, 0, 0]], "relaxed_in": "OFR2", "starting_structure": "a measured one from the Crystallography Open Database"}, "values": {"longitudinal_sound_speed_of_a_polycrystal_in_km/s": 2.74, "shear_sound_speed_of_a_polycrystal_in_km/s": 1.44, "Debye_mean_of_the_sound_speeds_in_km/s": 1.56, "highest_sound_speed_in_any_direction_in_km/s": 3.09, "lowest_sound_speed_in_any_direction_in_km/s": 0.95, "acoustic_impedance_of_a_polycrystal_in_MRayl": 7.3, "Debye_temperature_from_the_elastic_constants_in_K": 123, "least_lattice_thermal_conductivity_at_300_K_by_Cahill's_model_in_W/(m_K)": 0.22, "lattice_thermal_conductivity_at_300_K_by_Slack's_formula_in_W/(m_K)": null}, "notes_on_the_results": {"notes": ["Sound, from the elastic constants by VASP's OFR2: in a polycrystal 2.74 km/s lengthwise and 1.44 in shear, from a bulk modulus of 12.6 GPa, a shear modulus of 5.6 GPa and a density of 2.68 g/cm³. Its acoustic impedance is 7.3 MRayl.", "The three waves' speeds in km/s are 2.43, 1.90 and 1.90 along a. Over all directions they range from 0.95 to 3.09.", "Debye temperature: 123 K, from a mean speed of 1.56 km/s, which is over the single crystal's directions and weights the slowest waves most.", "Cahill's model gives 0.22 W/(m K) at 300 K for the conductivity that its lattice would have as a glass, which is roughly the least that it could have.", "In OFR2 it is a metal, whose electrons carry and scatter heat, so Slack's estimate is left out."]}, "run_times": {"this_calculation": ["The learned potential PET-OMat, finite-difference Hessian to precondition DFT's relaxation, 2 runs (1 atom): 2 s each on 4 vCPUs (AMD EPYC).", "VASP, OFR2 relaxation in a fixed cell for the elastic constants, 2 runs (1 atom, 19×19×19 k-mesh, 1 step): 5.6 to 7.0 min each on 16 vCPUs.", "Together these used 3.4 vCPU-hours."]}}